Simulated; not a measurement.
{"formula": "YInTeSe", "space_group": "R3m", "property": "infrared spectrum", "method": {"name": "r²SCAN+rVV10, from the harmonic vibrations at Γ and the Born charges, with the response to a field in r²SCAN", "program": "dft", "known_error": "In our tests of r²SCAN on 200 measured infrared and Raman lines of 41 crystals, half of the frequencies were within 1.6% and nine in ten within 7%, soft ones worst, but no intensity was compared with a measurement."}, "notes": ["By symmetry, the optical modes are 3A1 + 3E, seen in both Raman and infrared spectra.", "Only a few kinds of bond are examined in naming a mode's motion, so it may also stretch others.", "The lines are at their harmonic, transverse frequencies. Stability away from Γ wasn't calculated. Intensities are areas, averaged over directions and for a mole of the formula as it's written. A relative one has the largest as 100. Brackets give the direction of the field that is absorbed. Only the main shares of the kinetic energy are given.", "The values leave out spin–orbit coupling.", "The remaining notes are on the crystal's structure and ground state.", "Without spin–orbit coupling, a narrow gap in r²SCAN+rVV10 of a compound of Sb, Te, Hg or Tl can be too wide as well as too narrow."], "values": {"infrared_active_lines": 6, "strongest_line_cm-1": 154, "its_intensity_km_per_mol": 670, "total_intensity_km_per_mol": 1329, "highest_polar_longitudinal_frequency_cm-1": 211, "lines": [{"frequency_cm-1": 51, "symmetry": "E (⊥ c)", "relative_intensity": 7, "raman_active": true, "kinetic_energy": "In 70%"}, {"frequency_cm-1": 75, "symmetry": "A1 (∥ c)", "relative_intensity": 38, "raman_active": true, "kinetic_energy": "In 65%, Se 22%"}, {"frequency_cm-1": 99, "symmetry": "E (⊥ c)", "relative_intensity": 18, "raman_active": true, "kinetic_energy": "Te 64%, Se 20%"}, {"frequency_cm-1": 134, "symmetry": "A1 (∥ c)", "relative_intensity": 0, "raman_active": true, "kinetic_energy": "Te 56%, Se 38%"}, {"frequency_cm-1": 154, "symmetry": "E (⊥ c)", "relative_intensity": 100, "raman_active": true, "kinetic_energy": "Y 51%, Se 49%", "motion": "stretches Y–Se"}, {"frequency_cm-1": 182, "symmetry": "A1 (∥ c)", "relative_intensity": 35, "raman_active": true, "kinetic_energy": "Y 72%, Se 20%", "motion": "stretches Y–Se"}]}, "structure": {"cell": {"a": 4.239, "c": 23.971}, "sites": [["Y", "3a", 0, 0, 0], ["In", "3a", 0, 0, 0.1639], ["Te", "3a", 0, 0, 0.5862], ["Se", "3a", 0, 0, 0.3932]], "relaxed_in": "r²SCAN+rVV10", "starting_structure": "a calculated one from the Alexandria database"}, "ground_state": {"method": "r²SCAN+rVV10", "program": "dft", "energy_above_hull_meV_per_atom": 79, "magnetic_order": "none"}, "notes_on_the_results": {"notes": ["The Born charges, as means over directions and each element's atoms, are 4.09 for Y, 2.31 for In, −3.08 for Te and −3.33 for Se. A line's dipole needn't follow from the mean Born charges, since their principal values run from 1.88 to 3.17 for In."]}, "run_times": {"this_property": ["r²SCAN+rVV10 finite-difference Γ-point phonons with their ground state (4 atoms, 196 k-points): 21 s on 16 vCPUs (Intel Xeon).", "r²SCAN DFPT permittivity and Born charges with their ground state (4 atoms, 196 k-points, further k-points of its own for the field's response): 51 s on 4 vCPUs (AMD EPYC).", "Together these used 9.0 vCPU-minutes."]}}